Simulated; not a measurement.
{"formula": "Dy2S3", "space_group": "Pnma", "property": "relaxed structure and ground state", "method": {"name": "optB86b-vdW", "program": "VASP 6.6.1", "in_general": "The crystal is relaxed with density functional theory in VASP, a plane-wave PAW code, using optB86b-vdW, a nonlocal van der Waals functional, with spin. DFT starts from a learned potential's guess (PET-MAD or PET-OMat) where that lies near the starting structure, and from the starting structure too where the guess goes far. A few collinear magnetic orders are tried wherever a moment survives, and the relaxation keeps the starting symmetry unless such an order lowers it. All this is at 0 K, for perfectly ordered crystals, without zero-point energy, spin–orbit coupling or a Hubbard U. VASP gives the energies, forces and stresses, and our own optimiser moves the atoms and the cell, with the stress corrected for the finite cutoff.", "caveats": ["Holding 4f in the core can leave false steps in formation energy against La and Lu, which keep it in the valence. We haven't measured them in optB86b-vdW. A frozen 4f shell overstates the lanthanides' contraction. In our r²SCAN tests against measured cells, insulators' volumes were typically 2% too large with Pr or Nd and 1 to 2% too small with Dy to Tm, against 0.5% too large with Y, La or Lu.", "Our PAW files hold the 4f electrons of Dy in the core, as those of a trivalent ion, so its 4f moments and levels are left out unless a method treats that shell by name."]}, "notes": ["Dy is calculated as trivalent, with its 4f electrons held in the core, so their moment and levels are left out.", "Holding 4f in the core can leave false steps in formation energy against La and Lu, which keep it in the valence. We haven't measured them in optB86b-vdW. A frozen 4f shell overstates the lanthanides' contraction. In our r²SCAN tests against measured cells, insulators' volumes were typically 2% too large with Pr or Nd and 1 to 2% too small with Dy to Tm, against 0.5% too large with Y, La or Lu."], "structure": {"cell": {"a": 7.245, "b": 3.863, "c": 15.083}, "sites": [["Dy", "4c", 0.14, 0.25, 0.2042], ["Dy", "4c", 0.2667, 0.25, 0.9571], ["S", "4c", 0.0075, 0.25, 0.3914], ["S", "4c", 0.15, 0.25, 0.7816], ["S", "4c", 0.3765, 0.25, 0.5673]], "relaxed_in": "optB86b-vdW", "starting_structure": "a measured one from the Crystallography Open Database", "before_relaxation": {"space_group": "Pnma", "cell": {"a": 7.284, "b": 3.881, "c": 15.143}, "sites": [["Dy", "4c", 0.1406, 0.25, 0.2043], ["Dy", "4c", 0.2669, 0.25, 0.9571], ["S", "4c", 0.0093, 0.25, 0.3921], ["S", "4c", 0.1499, 0.25, 0.7816], ["S", "4c", 0.3754, 0.25, 0.567]]}}, "values": {"volume_Å3_per_atom": 21.1, "density_g_per_cm3": 6.63, "formation_energy_eV_per_atom": -2.222, "band_gap_eV": 0.67, "least_direct_gap_eV": 0.7, "magnetic_order_without_4f_moments": "none"}, "measured": ["Measured at an unlisted temperature: a = 7.284 Å, b = 3.881 Å and c = 15.143 Å (Meetsma et al., Acta Crystallographica C, 1991; COD 2000171). The relaxed volume is 1.4% smaller. In the measured cell, the relaxed fractional coordinates put every atom within 0.02 Å of its measured place."], "notes_on_the_results": {"notes": ["Relaxed Dy₂S₃: space group Pnma, 20 atoms in the primitive cell, 21.10 Å³ per atom, 6.63 g/cm³", "Neighbours: Dy1 has 8 S at 2.72 to 3.03 Å. Dy2 has 7 S at 2.72 to 2.87 Å. S1 has 5 Dy at 2.72 to 3.03 Å. S2 has 5 Dy (2 at 2.72, 1 at 2.78 and 2 at 2.86 Å). S3 has 5 Dy (2 at 2.75, 2 at 2.83 and 1 at 2.85 Å). The shortest Dy–Dy distance is 3.84 Å.", "Formation energy: −2.222 eV per atom, from hcp Dy (space group P6_3/mmc) and orthorhombic S₈ (space group Fddd).", "Magnetism: no moments survive from a start with parallel spins. Dy's 4f moment is left out, since its 4f electrons are held in the core.", "Band gap (optB86b-vdW): 0.67 eV, indirect, from a point near k = (0.42, 0, 0) to Γ. The least direct gap is 0.70 eV, at Γ. Here k is in the reciprocal axes of the conventional cell."]}, "run_times": {"this_calculation": ["The learned potential PET-OMat, first guess at the structure, which DFT may not use (20 atoms): 9 s on 4 vCPUs (Intel Xeon).", "VASP, optB86b-vdW single point, 3 runs (20 atoms): from 50 s (12 k-points, spin-polarised, light settings) to 80 s (64 k-points) on 32 vCPUs (AMD EPYC), summing to 3.2 min.", "The learned potential PET-OMat, finite-difference Hessian to precondition DFT's relaxation (20 atoms): 13 s on 4 vCPUs (AMD EPYC).", "VASP, optB86b-vdW relaxation (20 atoms, 24 k-points, 3 steps): 1.9 min on 32 vCPUs (AMD EPYC).", "VASP, optB86b-vdW single point with band energies (20 atoms, 48 k-points, bands at 101 k-points): 2.3 min on 32 vCPUs (AMD EPYC).", "Together these used 4.0 vCPU-hours."]}}